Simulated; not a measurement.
{"formula": "K3NiBrF6", "space_group": "P4/mbm", "property": "relaxed structure and formation energy", "method": {"name": "r²SCAN+U (U = 2.4 eV on Ni)", "program": "dft", "known_error": "On oxides and halides with a U in our tests, it missed measured formation enthalpies by 0.03 eV per atom and volumes by 1% on average. Its competing phases and elements may have used any of our builds. Put on one zero, their energies agreed within 0.13 meV per atom in nine of ten, but about one magnetic run in fifty ended in another state."}, "notes": ["A learned potential took the relaxation's first steps, and DFT finished it. No distortion of lower symmetry was looked for, except any that an order of spins or orbitals brings, so the crystal may be unstable against one.", "The hull is built from a list of measured and predicted phases of these elements, in the same method. Most of those were relaxed by a learned potential and then loosely by DFT, which in a few left the potential's cell as it was.", "The energies of the metals with a U, and of O₂, F₂ and Cl₂, each have a shift that is fitted to measured formation enthalpies.", "In our tests on fluorides of Cr and Co, the method favoured the metal's higher valence by about 0.2 eV per metal atom, which bears on the energy above the hull.", "A label such as K1 counts that element's sites, in the structure's order.", "The formation energy is relative to bcc K, Ni's fitted energy, solid Br₂ and F₂'s fitted energy.", "Our list of phases has no other structure of this formula, so none was compared.", "In a compound of low-spin Fe, Co or Ni without moments, the gap in r²SCAN+U can be too wide as well as too narrow."], "values": {"formation_energy_eV_per_atom": -2.279, "energy_above_hull_meV_per_atom": 165, "band_gap_eV": 1.33, "gap_is_direct": false, "least_direct_gap_eV": 1.42, "density_g_per_cm3": 3.03, "volume_Å3_per_atom": 18.43, "magnetic_order": "none", "dimensions_of_bonding": 3, "is_polar": false, "nearest_neighbours_Å": {"Ni–F": 1.78, "K–F": 2.79, "K–Br": 3.01}, "neighbours": {"K1": "2 Br at 3.01 Å and 4 F at 3.11 Å [KBr₂F₄ octahedron, uneven bonds; 8 more F at 3.58 Å]", "K2": "8 F (4 at 2.79, 2 at 3.01 and 2 at 3.25 Å) and 2 Br at 3.10 Å", "Ni": "6 F (2 at 1.78 and 4 at 1.79 Å) [NiF₆ octahedron]", "Br": "6 K (2 at 3.01 and 4 at 3.10 Å)", "F1": "1 Ni at 1.78 Å and 4 K (2 at 3.01 and 2 at 3.11 Å)", "F2": "1 Ni at 1.79 Å and 3 K (2 at 2.79 and 1 at 3.25 Å)"}, "shortest_distances_of_other_pairs_Å": {"K–Ni": 3.51, "K–K": 3.62}, "lowest_mixture_of_other_formulas": [{"formula": "K2NiF4", "space_group": "I4/mmm", "share_of_atoms": 0.636, "formation_energy_eV_per_atom": -2.765, "structure_is_from": "the Materials Project"}, {"formula": "KBrF2", "space_group": "R-3m", "share_of_atoms": 0.364, "formation_energy_eV_per_atom": -1.883, "structure_is_from": "OQMD"}], "energy_above_that_mixture_meV_per_atom": 165}, "structure": {"cell": {"a": 8.212, "c": 6.013}, "sites": [["K", "2a", 0, 0, 0], ["K", "4h", 0.1558, 0.6558, 0.5], ["Ni", "2d", 0, 0.5, 0], ["Br", "2b", 0, 0, 0.5], ["F", "4g", 0.1534, 0.6534, 0], ["F", "8k", 0.3929, 0.8929, 0.2139]], "relaxed_in": "r²SCAN+U (U = 2.4 eV on Ni)", "before_relaxation": {"source": "a calculated one from the Open Quantum Materials Database", "space_group": "P4/mbm", "cell": {"a": 7.874, "c": 5.825}, "sites": [["K", "2a", 0, 0, 0], ["K", "4h", 0.1613, 0.6613, 0.5], ["Ni", "2d", 0, 0.5, 0], ["Br", "2b", 0, 0, 0.5], ["F", "4g", 0.1627, 0.6627, 0], ["F", "8k", 0.3855, 0.8855, 0.2236]]}}, "notes_on_the_results": {"notes": ["No lower state came from starting with parallel spins.", "Occupations of the d shells' natural orbitals, out of 1 for each spin, with U = 2.4 eV on Ni: Ni, 1.00 × 3, 0.47, 0.46 in both spins.", "A run that starts from free atoms' orbitals, with high parallel spins, ends instead in another insulating state with moments of 1.5 μB. That lies 114 meV per atom above the lowest state that a search of the orbitals finds, with both on a starting guess that a learned potential had relaxed and DFT hadn't.", "The band gap is indirect, from Γ to A. The least direct gap lies at Γ."]}, "run_times": {"relaxation_and_ground_state": ["The learned potential PET-OMat, first guess at the structure, which DFT may not use (22 atoms): 8 s on 4 vCPUs (Intel Xeon).", "r²SCAN+U single point, 7 runs (22 atoms): from 26 s to 1.7 min (both of those: 24 k-points, spin-polarised) on 4 vCPUs (Intel Xeon), summing to 6.6 min.", "r²SCAN+U search for the lowest filling of the orbitals, 2 runs (22 atoms, 8 k-points, spin-polarised, light settings): 2.5 to 5.7 min each on 4 vCPUs (Intel Xeon).", "r²SCAN+U relaxation (22 atoms, 24 k-points, 5 steps): 34 s on 4 vCPUs (Intel Xeon).", "r²SCAN+U single point (22 atoms, 24 k-points, spin-polarised): 56 s on 4 vCPUs (Intel Xeon).", "r²SCAN+U single point with band energies, 3 runs (22 atoms, 96 k-points): from 9 s (bands at 18 k-points) to 19 s (bands at 59 k-points) on 16 vCPUs (Intel Xeon), summing to 43 s.", "Together these used 77 vCPU-minutes."]}}